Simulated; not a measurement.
{"formula": "YZnPO", "space_group": "R-3m", "property": "vacancy", "of": {"defect": "Y vacancy", "charge": 0}, "method": {"name": "r²SCAN supercell, relaxed in a fixed cell", "program": "dft", "known_error": "In 25 pure metals the vacancy's energy was 0.3 eV from the measured one on average and up to 1.1 eV off, and five vacancies other than O's in compounds with a gap were 0.2 to 1.1 eV too low; no alloy or metallic compound was checked, and of magnetic compounds only two oxides, whose O vacancies were 0.3 and 0.9 eV too high."}, "notes": ["Only the neutral defect was calculated, though in a crystal with a gap a charged one may cost less.", "The remaining notes are on the crystal's structure and ground state.", "The gap in r²SCAN is typically 20 to 30% too narrow, by our tests."], "caution": "The crystal's structure or ground state is in some doubt; see the notes after the results.", "structure": {"cell": {"a": 3.875, "c": 30.299}, "sites": [["Y", "6c", 0, 0, 0.1203], ["Zn", "6c", 0, 0, 0.3037], ["P", "6c", 0, 0, 0.3877], ["O", "6c", 0, 0, 0.1945]], "relaxed_in": "r²SCAN", "starting_structure": "a calculated one from the Materials Project"}, "values": {"formation_energy_with_its_atom_put_in_its_element_eV": null, "element_as": null, "change_of_net_moment_muB": null}, "ground_state": {"method": "r²SCAN", "program": "dft", "energy_above_hull_meV_per_atom": 0, "magnetic_order": "none"}, "notes_on_the_results": {"notes": ["Its energy isn't settled. The electrons or holes that it frees crowd the bands of so small a supercell, which can make its energy far too high. In a supercell of 64 atoms that repeats every 10.3 Å, the calculation gave 6.35 eV for the vacancy, against hcp Y (space group P6_3/mmc, ferromagnetic in r²SCAN, unlike the real metal; the moments lower that metal by about 40 meV per Y atom). That is after 1.34 eV was taken off, by an estimate, for electrons or holes that crowd the bands. A lone vacancy's energy in this crystal may be very different, so nothing here counts as a value. A learned potential (PET-OMat) gave DFT its first guess. Four further starting structures for DFT had a new bond between two of the vacancy's anions, or one anion moved into the empty site. Those gave no clearly lower form.", "The remaining notes are on the crystal's structure and ground state.", "Learned potentials relaxed some other structures of this formula and put them higher, and DFT didn't calculate them, so one may still be lower."]}, "run_times": {"this_property": ["The learned potential PET-OMat, relaxations of a supercell with a vacancy (63 atoms, 1 defect position): 27 s on 16 vCPUs (Intel Xeon).", "r²SCAN relaxation in a fixed cell, 7 runs (8 k-points): from 27 s (63 atoms, 5 steps) to 67 s (63 atoms, 10 steps) on 16 vCPUs (AMD EPYC), summing to 5.4 min.", "r²SCAN single point, 14 runs (63 atoms): from 19 s (8 k-points) to 52 s (8 k-points, spin-polarised) on 16 vCPUs (AMD EPYC), summing to 8.7 min.", "r²SCAN single point, 2 runs (8 atoms): 9 s (64 k-points) and 17 s (216 k-points) on 4 vCPUs (AMD EPYC).", "Together these used 3.9 vCPU-hours.", "Its runs, timed or not, include those on the perfect crystal, but not any shared ones behind its element's energy."]}}